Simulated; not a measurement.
{"formula": "CaPt2As2", "space_group": "P4/nmm", "property": "band gap", "method": {"name": "HSE06, without phonons or spin–orbit coupling", "program": "dft", "known_error": "In our tests HSE06 closed several narrow gaps, of up to 0.3 eV, and an optical one of 0.75 eV. A zero can also be false where the real crystal has a lower symmetry."}, "values": {"band_gap_eV": 0.0, "band_gap_with_spin_orbit_eV": null}, "structure": {"origin_choice": 2, "cell": {"a": 4.418, "c": 9.866}, "sites": [["Ca", "2c", 0.25, 0.25, 0.249], ["Pt", "2a", 0.75, 0.25, 0], ["Pt", "2c", 0.25, 0.25, 0.6221], ["As", "2b", 0.75, 0.25, 0.5], ["As", "2c", 0.25, 0.25, 0.8685]], "relaxed_in": "r²SCAN", "starting_structure": "a calculated one from the Alexandria database"}, "ground_state": {"method": "r²SCAN", "program": "dft", "energy_above_hull_meV_per_atom": 129, "band_gap_eV": 0.0, "band_gap_with_spin_orbit_eV": 0.0, "magnetic_order": "none"}, "notes_on_the_results": {"notes": ["HSE06 with spin–orbit coupling wasn't run, since so plain a metal would have no gap with it either."]}, "run_times": {"this_property": ["HSE06 single point with band energies (10 atoms, 72 k-points, bands at 3 k-points): 37 s on 16 vCPUs (Intel Xeon)."]}}